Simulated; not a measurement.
{"formula": "K3Fe2O4", "space_group": "Fdd2", "property": "surface energy and band edges", "of": {"face": "(1 1 1)", "terminations": ["O, with K at 0.28 Å beneath it as cut", "K, with Fe at 0.28 Å and 3 O at 0.60 Å beneath it as cut"]}, "method": {"name": "r²SCAN+U (U = 2.5 eV on Fe) on a slab", "program": "dft"}, "notes": ["The cut breaks 10.6 K–O (2.64 to 2.99 Å) and 5.3 Fe–O (1.89 to 1.97 Å) bonds per nm², for the two new faces together.", "The slab's two sides differ, so its energy and stress are their means, and any pair of numbers is in the order of the terminations.", "With a U, the d or f electrons at a face may have several states, and no other was sought.", "The slab is bare and stoichiometric. A learned potential (PET-OMat) chose its cut.", "The remaining notes are on the crystal's structure and ground state.", "In our tests on oxides, the gap in r²SCAN with a U missed measured ones by 0.5 eV on average, and was about as often too wide as too narrow.", "r²SCAN+U can choose the wrong magnetic order, or give one to a crystal that really has none.", "With a U, an order of the d orbitals can distort a crystal far more than it really does."], "caution": "Some of these results are doubtful; see the notes after them.", "values": {"mean_surface_energy_J_per_m2": null, "ionisation_energy_eV": null, "electron_affinity_eV": null}, "structure": {"cell": {"a": 5.985, "b": 11.438, "c": 16.758}, "sites": [["K", "8a", 0, 0, 0], ["K", "8a", 0, 0, 0.218], ["K", "8a", 0, 0, 0.606], ["Fe", "8a", 0, 0, 0.414], ["Fe", "8a", 0, 0, 0.8001], ["O", "16b", 0.0159, 0.1825, 0.1121], ["O", "16b", 0.1201, 0.1188, 0.7343]], "relaxed_in": "r²SCAN+U (U = 2.5 eV on Fe)", "starting_structure": "a measured one from the Crystallography Open Database", "slab": {"atoms": 72, "thickness_A": 20.2, "surface_cell": {"a": 6.45, "b": 8.9, "gamma": 81.0}}}, "ground_state": {"method": "r²SCAN+U", "program": "dft", "energy_above_hull_meV_per_atom": 36, "magnetic_order": "ferrimagnetic"}, "notes_on_the_results": {"notes": ["Those differ slightly, which adds to the error of any difference between the runs, and can by itself fail a check.", "As cut, the slab has an electric field inside, from a polar cut or from charge that passes between its sides, and it wasn't relaxed. Another termination of this face needn't have one. Such a field tilts a slab's levels, and makes its energy depend on its thickness. So its figures are unreliable, and none is given as a value.", "The remaining notes are on the crystal's structure and ground state.", "The crystal's relaxation began in space group Fddd with 18 atoms in the primitive cell, and didn't keep that symmetry.", "The lowest calculated mixture of competing phases rests on the fitted energy of Fe, with which that metal's compounds are usually off by 0.1 eV for each of its atoms, and seldom by over 0.3. Alloys and other metal-rich compounds of Fe are left out in r²SCAN+U, and one of them might lower the mixture."], "on_the_method": {"known_error": "None applies, since it gives no value."}}, "run_times": {"this_property": ["The learned potential PET-OMat, first guess at the structure, which DFT may not use (18 atoms): 8 s on 4 vCPUs (Intel Xeon).", "The learned potential PET-OMat, screening and relaxations of candidate slabs, 4 runs: from 1.8 min (at most 96 atoms, 1 face) to 6.8 min (at most 96 atoms, 14 faces) on 16 vCPUs (AMD EPYC), summing to 16 min.", "r²SCAN+U single point, with its SCF unconverged, 4 runs (spin-polarised, cell with vacuum): from 27 min (72 atoms, 12 k-points) to 78 min (90 atoms, 8 k-points) on 16 vCPUs, summing to 3.2 h.", "r²SCAN+U single point (72 atoms, 12 k-points, spin-polarised, cell with vacuum): 86 min on 32 vCPUs (Intel Xeon).", "r²SCAN+U single point, 2 runs (spin-polarised, cell with vacuum): 3.2 min (36 atoms, 20 k-points) and 25 min (90 atoms, 8 k-points) on 16 vCPUs.", "r²SCAN+U single point, 3 runs (18 atoms, spin-polarised): from 53 s (48 k-points) to 76 s (60 k-points) on 4 vCPUs (Intel Xeon), summing to 3.4 min.", "r²SCAN+U single point, 6 runs (spin-polarised): from 27 s (18 atoms, 120 k-points) to 44 min (72 atoms, 63 k-points, cell with vacuum) on 16 vCPUs, summing to 64 min.", "r²SCAN+U single point (72 atoms, 63 k-points, spin-polarised, cell with vacuum): 12 min on 32 vCPUs (AMD EPYC).", "r²SCAN+U relaxation in a fixed cell, 3 runs (spin-polarised): from 47 s (18 atoms, 60 k-points, 8 steps) to 3.9 min (54 atoms, 6 k-points, cell with vacuum, 9 steps) on 16 vCPUs, summing to 6.0 min.", "r²SCAN+U single point, out of memory, 2 runs (90 atoms, 8 k-points, spin-polarised, cell with vacuum): 6 s each on 16 vCPUs (AMD EPYC).", "r²SCAN+U single point, unfinished (90 atoms, 60 k-points, spin-polarised, cell with vacuum): 34 min on 32 vCPUs (Intel Xeon).", "r²SCAN+U relaxation in a fixed cell (36 atoms, 6 k-points, spin-polarised, cell with vacuum, 7 steps): 12 min on 16 vCPUs (Intel Xeon).", "r²SCAN+U single point with band energies (18 atoms, 24 k-points, bands at 1 k-point, spin-polarised): 26 s on 4 vCPUs (Intel Xeon).", "HSE06 single point with band energies (18 atoms, 24 k-points, bands at 1 k-point, spin-polarised): 87 s on 16 vCPUs (AMD EPYC).", "Together these used 155 vCPU-hours.", "These runs were for 5 cuts of its faces together."]}}